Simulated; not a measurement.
{"step": "Ni(Cp)* → Ni(cyclo[CCHCHCHCH])* + H*", "abbreviations": {"Cp": "cyclopentadienyl, C5H5"}, "face": "δ-Ni₂Si(100)", "about": "Part of a network of reactions for the thermal atomic layer deposition of Ni2Si on itself. The slab was cut from the crystal at rev-vdW-DF2's lattice (a = 5.016, b = 3.715, c = 7.040 Å), and is 6.9 Å thick, with its lowest 44% of atoms held and Ni outermost. In rev-vdW-DF2 it had the lowest surface energy, by only 1 to 3%, of 57 endings of 9 low-index faces that aren't polar, each in its smallest cell, at chemical potentials midway between those of the film's equilibria with its two neighbouring solids. In rev-vdW-DF2's tests of this slab with Cl, CO and an adatom, a finer k-mesh than the energies' moved an energy of adsorption by up to 0.007 eV (0.5%), a wider cell (where the site was the same) by 0.009 eV (0.7%), and more held layers by 0.07 eV (5.0%), where the percentages are of those energies' mean size. The film is taken to be this form of the crystal, though it may grow in another, or be amorphous.", "method": "Plane-wave PAW DFT in our DFT code. rev-vdW-DF2 made the structures and vibrations, from starts that learned potentials proposed, and r²SCAN+rVV10, optB88-vdW and RPBE are single points on those structures. optB88-vdW is close kin to rev-vdW-DF2, so their agreement shows little, and RPBE has no dispersion, so it binds large fragments too weakly. A star marks what is adsorbed. Each fragment is alone in its cell on a clean face, where a film that grows is crowded and rough. Energies are electronic, with no zero-point energy unless they say so. The slab is Ni48Si24, with its lowest 32 atoms held, in a cell of 1.05 nm² by 22.5 Å, with a dipole correction. Its k-mesh is 2×2 shifted for structures and 3×3 for energies, which are extrapolated from a Gaussian smearing of 0.2 eV. Each energy had a search for lower electronic states. rev-vdW-DF2's also tested for a magnet, and the other methods have spin only where it found one. Wavenumbers are with the slab held still, so by the reduced mass the stretch of a bond to one of its atoms is too low, by up to about half where that atom is much the lighter. Reactants and products are each at their lowest found, and apart, from runs that aren't among those timed here. Atoms count as bonded within 1.22 times the sum of their covalent radii plus 0.1 Å, and hollows of different stacking aren't told apart.", "search": "The learned potential PET-MAD began 18 scans and 40 guesses with the bonds half made, and refined the lowest, which it also tried at 24 other places. Another learned potential climbed from 32 copies of the lowest tops. DFT tried 3 of the lowest paths, and a lower one may exist. Moves between sites and conformers are taken to be faster than the step. One calculator jumped between all these structures, which is the likely cause of any warning on its trajectory's energy.", "known_errors": ["Against 15 barriers of small molecules on Ru, Rh, Ir and NiAl, derived from measurements (three are those of functionals that match molecular beams, one of them RPBE), the mean absolute error was 0.41 eV (46% of the mean size) in rev-vdW-DF2, 0.50 (55%) in r²SCAN+rVV10, 0.35 (39%) in optB88-vdW and 0.16 (18%) in RPBE. On average rev-vdW-DF2 put the 7 from the gas 0.56 eV (77%) too low, the 5 splittings on the surface 0.29 eV (31%) too low and the 3 recombinations 0.28 eV (22%) too high. In rev-vdW-DF2, 29 differences between them of over 0.2 eV (0.87 on average) were 58% off, and 86% had the right sign. So rev-vdW-DF2 missed our pass mark (0.2 eV and 25%, with differences under 50% off and 85% right in sign). RPBE met it. Trends between faces are barely tested. No measured case had a halogen, a precursor or a large ligand, or was on Mo or a silicide.", "In all 26 whole reactions that were checked against tabulated enthalpies (of metal halides, carbonyls and RuO₄), all four methods put the way from the gaseous precursor to the film too far uphill, by a mean 1.6 to 1.9 eV a molecule (47% to 57% of the mean size). Their spread doesn't show this error, and how it's shared among the steps is unknown.", "A random 162 steps were searched again on PET-MAD alone, about three times as hard and from another seed. In rev-vdW-DF2 its top was over 0.1 eV lower (about 14% of a typical barrier) in 24, and that much higher in 11. Only 10 of the lower ones were converged saddles that lead to the products, and those were at most 0.5 eV lower.", "As a test of the program alone, VASP made r²SCAN+rVV10 single points on the same structures for 1099 steps of smaller fragments without spin. Its barriers differed from our DFT code's by a mean 0.004 eV (0.6% of their mean size), and by at most 0.03."], "outcome": "The top is a saddle that was converged on DFT's forces, with a negative curvature along its mode. DFT relaxations from its two sides gave the structures before and after it. Those could stop at 0.05 eV/Å, so either may be a shelf and no true minimum.", "top_above_the_reactants_eV": {"rev-vdW-DF2": 0.79, "r²SCAN+rVV10": 0.74, "optB88-vdW": 0.96, "RPBE": 0.96, "range": "0.22 eV, 26% of their mean size (0.22 eV without RPBE)"}, "reaction_energy_eV": {"rev-vdW-DF2": 0.58, "r²SCAN+rVV10": 0.54, "optB88-vdW": 0.72, "RPBE": 0.68, "range": "0.18 eV, 29% of their mean size (0.18 eV without RPBE)", "signs": "agree"}, "rates": {"about": "By transition-state theory, at kT/h over the highest in free energy of the top and the two sides, with no tunnelling, diffusion or count of equivalent paths. Where two fragments meet, a constant is per site, and is to be multiplied by both coverages. The adsorbate's atoms vibrate harmonically on a rigid slab, with imaginary modes and those under 50 cm⁻¹ raised to that, which understates the entropy of what is loosely bound.", "°C": [200, 300, 400], "forward": {"rev-vdW-DF2_zero_point_change_to_the_top_eV": -0.18, "rev-vdW-DF2_prefactor_over_the_top_at_300_°C_per_s": "3.9e+12", "log10_rate_constant_per_s": {"rev-vdW-DF2": [6.1, 7.2, 8.1], "r²SCAN+rVV10": [6.5, 7.6, 8.4], "optB88-vdW": [4.2, 5.8, 6.8], "RPBE": [4.2, 5.7, 6.8], "range": [2.3, 1.9, 1.6], "range_without_RPBE": [2.3, 1.8, 1.6]}}, "backward": {"rev-vdW-DF2_zero_point_change_to_the_top_eV": -0.03, "rev-vdW-DF2_prefactor_over_the_top_at_300_°C_per_s": "4.6e+12", "log10_rate_constant_per_s": {"rev-vdW-DF2": [10.7, 11.1, 11.3], "r²SCAN+rVV10": [10.8, 11.2, 11.4], "optB88-vdW": [10.4, 10.9, 11.2], "RPBE": [10.0, 10.5, 10.8], "range": [0.8, 0.7, 0.6], "range_without_RPBE": [0.4, 0.3, 0.2]}}}, "in_rev-vdW-DF2": {"apart": {"Ni(Cp)*": "Ni to 4 Ni and 2 Si; C to 1 Ni (×3)", "Ni(cyclo[CCHCHCHCH])*": "Ni to 4 Ni and 2 Si; C to 2 Ni (×2); C to 1 Ni (×2)", "H*": "H to 2 Ni"}, "along_the_path": {"before": {"eV_against_the_top_on_the_structures_mesh": -0.69, "parting_C4–H5_Å": 1.13, "bonded": "Ni to 4 Ni and 2 Si; C to 2 Ni (×2); C to 1 Ni (×2)"}, "top": {"eV_against_the_top_on_the_structures_mesh": 0.0, "parting_C4–H5_Å": 1.91, "bonded": "Ni to 4 Ni and 2 Si; C to 2 Ni (×2); H to 1 Ni (×2); C to 1 Ni (×2)"}, "after": {"eV_against_the_top_on_the_structures_mesh": -0.14, "parting_C4–H5_Å": 2.83, "bonded": "Ni to 4 Ni and 2 Si; C to 2 Ni (×2); H to 1 Ni; H to 1 Ni and 1 Si; C to 1 Ni (×2)"}}, "at_the_top": {"bonds_to_the_slab_Å": {"Ni1–Si(s)": [2.27, 2.3], "Ni1–Ni(s)": [2.51, 2.54, 2.55, 2.55], "C2–Ni(s)": [2.1, 2.16], "H3–Ni(s)": [1.82], "C4–Ni(s)": [1.91, 2.11], "H5–Ni(s)": [1.48], "C6–Ni(s)": [2.22], "C10–Ni(s)": [2.19]}, "own_bonds_Å": {"C2–H3": 1.14, "C2–C4": 1.52, "C4–C6": 1.45, "Ni1–C8": 2.02, "C6–C8": 1.45, "C2–C10": 1.46, "C8–C10": 1.44}, "bader_charge_e": -0.72, "bader_charges_e": {"Ni1": 0.0, "C2": -0.24, "C4": -0.28, "C6": -0.11, "C8": -0.13, "C10": -0.11}, "work_function_eV": {"clean": 4.95, "with_it": 4.38}, "d_band_centre_of_the_bonded_atoms_when_clean_eV": -1.58, "largest_move_of_a_slab_atom_Å": 0.54, "wavenumbers_cm-1": "489i 119 152 175 191 201 244 286 297 311 361 568 586 724 761 775 797 836 893 911 996 1010 1031 1100 1143 1265 1318 1339 1878 2519 3082 3097 3106", "structure_Å": "Ni1 0.00 0.00 0.49; C2 -1.48 -2.61 1.27; H3 -1.83 -3.62 1.68; C4 -2.55 -1.55 1.13; H5 -4.32 -2.10 1.59; C6 -2.03 -0.38 1.80; H7 -2.63 0.48 2.12; C8 -0.69 -0.63 2.28; H9 -0.18 -0.05 3.05; C10 -0.34 -1.98 1.93; H11 0.47 -2.53 2.40; Ni(s) -0.41 -0.57 -1.92; Ni(s) 1.28 1.29 -1.29; Si(s) -0.93 1.76 -0.61; Si(s) 1.83 -0.88 -0.58; Ni(s) -2.40 -0.08 -0.37; Ni(s) 0.12 -2.45 -0.17; Ni(s) -1.55 -4.30 0.02; Ni(s) -4.17 -1.81 0.14"}}, "doubts": ["Some of these results are doubtful; see the notes after them."], "notes_on_the_results": {"doubts": ["Ni(cyclo[CCHCHCHCH])* has a ring that lies on the slab, and holds its Ni by only one carbon, so it's well on the way to splitting."]}, "run_times": ["a search for a fragment's poses with the learned potential PET-MAD (83 atoms): 595 s on 16 vCPUs (AMD EPYC).", "a search for a step's saddles with the learned potential PET-MAD (83 atoms): 846 s on 16 vCPUs (AMD EPYC).", "rev-vdW-DF2 search for a saddle and its ends in our DFT code, with the learned potential PET-MAD choosing the steps (83 atoms): 1,585 s on 16 vCPUs (Intel Xeon).", "rev-vdW-DF2 relaxation of a slab in our DFT code (72 atoms): 23 s on 16 vCPUs (AMD EPYC).", "rev-vdW-DF2 single point on a slab in our DFT code, with a search for lower electronic states, 3 runs (72 to 83 atoms): 21 to 200 s each on 16 vCPUs (AMD EPYC).", "r²SCAN+rVV10 single point on a slab in our DFT code, with a search for lower electronic states, 2 runs (72 to 83 atoms): 89 to 132 s each on 16 vCPUs (AMD EPYC).", "optB88-vdW single point on a slab in our DFT code, with a search for lower electronic states, 2 runs (72 to 83 atoms): 32 to 51 s each on 16 vCPUs (AMD EPYC).", "RPBE single point on a slab in our DFT code, with a search for lower electronic states, 2 runs (72 to 83 atoms): 26 to 28 s each on 16 vCPUs (AMD EPYC).", "searches for saddles and their ends with a learned potential, and not DFT (83 atoms): 14 s on one shared H100.", "rev-vdW-DF2 force constants of an adsorbate by finite differences in our DFT code, 2 runs (83 atoms): 344 to 1,099 s each on 16 vCPUs (AMD EPYC, Intel Xeon)."]}